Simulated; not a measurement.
{"formula": "Ba2HfO4", "space_group": "Pbam", "property": "barrier to an ion's migration", "of": {"ion": "O", "charge": -2, "mechanism": "vacancy", "path": "the easiest"}, "method": {"name": "r²SCAN in a supercell, on paths from nudged elastic bands in the learned potential PET-MAD", "program": "The DFT code, with UPET 0.3.1 and ASE 3.30 for the paths", "known_error": "For doubly charged ions in crystals without moments we have compared only four barriers with measurements, which plain r²SCAN missed by 0.1 to 0.3 eV, three of them too low."}, "notes": ["The barrier is the least energy, above the lowest form of one isolated vacancy, at which the hops that were found join into an endless path. The energy to make the vacancy, its binding to other defects, and zero-point motion are left out.", "The supercell has 56 atoms and repeats every 9.4 Å, with the crystal's lattice held. The vacancy is made by removing O²⁻, against a uniform background charge, so no polaron goes with it.", "The potential's own figures and the hops' lengths come from structures that the learned potential PET-MAD relaxed and DFT didn't. The potential was trained on r²SCAN, and has no notion of charge.", "Within one search, any second potential only recalculates the energies, with no atom moved, and its figures aren't given here.", "An element's sites are numbered in the order in which the structure lists them.", "The search follows a limited number of forms and hops, and can miss a lower path.", "Fixed settings of the search for hops, unless a run says otherwise: BFGS relaxes the defect's forms to 0.015 eV/Å or for 150 steps, whichever comes first. Each hop is first relaxed halfway along, in up to 5 of the roomiest ways past the atoms in between. Only hops that may bear on a barrier, and a few more, get a band, by one of those ways. Another way gets one only if its middle lies below that band's top, so a lower way can be missed. A band starts with 5 to 9 images between its ends, and has springs of 1 eV/Å² and the improved tangent. FIRE moves it to 0.3 eV/Å or for 25 steps, and then, with its top image climbing and looser limits for the others, to 0.04 eV/Å or for 80 steps. A band that passes a resting place is split there. A top image that hasn't settled is then moved on its own, by BFGS. A hop is given up if its ends relax to other places, if over 0.12 eV/Å is left on its top image, or if an atom jumps over 2.2 Å between images. In a larger cell BFGS relaxes each form and saddle to 0.01 eV/Å or for 110 steps, with a saddle kept from moving along its unstable mode, or along its band if none is found. It counts as lost there if its fastest atom's distance to one of its 4 nearest neighbours changes by over 0.3 Å. Any band still running 120 minutes into the search is stopped, and so is any relaxation at 180 minutes.", "Fixed settings of the denser bands in PET-MAD: up to 12 hops that still have no saddle, and may decide the easiest path or the barrier that was asked for, get such bands from two starts, and keep the lower. Those have 7 to 35 images between their ends, whatever number the run has set, and springs of 5 eV/Å². FIRE moves them whole for up to 250 steps, and only then do their top images climb, by BFGS. They are given up 220 minutes into the search, and in this potential the search's other two limits on time are 180 minutes longer than usual.", "Fixed settings of DFT's correction of a hop: it takes up to 10 quasi-Newton steps, which start from the potential's force constants and move no atom over 0.2 Å. They end once the next is predicted to change the energy by under 0.02 eV, or 0.06 after the last that is allowed, and that change is added. A saddle whose first forces reach 0.15 eV/Å (rms) is also tested by a step off it, if any step is left.", "The values leave out spin–orbit coupling.", "The remaining notes are on the crystal's structure and ground state.", "The gap in r²SCAN is typically 20 to 30% too narrow, by our tests."], "caution": "Some of these results are doubtful; see the notes after them.", "structure": {"cell": {"a": 6.434, "b": 10.695, "c": 3.423}, "sites": [["Ba", "4g", 0.0623, 0.3229, 0], ["Hf", "2b", 0, 0, 0.5], ["O", "4g", 0.1966, 0.0477, 0], ["O", "4h", 0.1274, 0.8236, 0.5]], "relaxed_in": "r²SCAN", "starting_structure": "a guess, made by putting other elements into a known structure and scaling its cell"}, "values": {"barrier_eV": 0.33, "path_crosses_the_crystal": "along c", "hops_calculated_in_DFT": [{"between": "O1 and the split form on O1/O1", "length_Å": 1.82, "saddle_above_the_lowest_form_eV": 0.33}], "energy_above_the_lowest_form_eV": {"O1": 0.0, "the split form on O1/O1": 0.24, "O2": 0.47}, "neighbours_of_the_moving_ion": {"at_the_limiting_saddle": "1 Hf at 1.98 Å and 2 Ba at 2.61 to 2.80 Å", "nearest_other_atom_there": "O at 2.79 Å", "nearest_Hf_there_had_they_not_moved": "1.89 Å", "nearest_Hf_when_it_is_on_its_lattice_site": "2 at 2.19 Å"}, "by_the_learned_potential_alone": {"barrier_without_size_correction_eV": null, "energies_along_the_limiting_hop_without_size_correction_eV": [0.01, 0.17, 0.32, 0.38, 0.36, 0.3, 0.26], "limiting_hop_bows_by_Å": 0.1}}, "ground_state": {"method": "r²SCAN", "program": "dft", "energy_above_hull_meV_per_atom": 143, "magnetic_order": "none"}, "notes_on_the_results": {"notes": ["As the potential relaxes it in this supercell, without DFT, the vacancy is lowest at O1. It is 0.25 eV higher when split, with one O between two empty sites, O1 and O1, that lie 3.42 Å apart (that O has 1 Hf at 2.00 Å and 4 Ba at 2.79 to 3.04 Å); and 0.30 eV higher at O2.", "The barrier isn't corrected for the strain between the defect and its periodic copies, which is often worth 0.1 eV. The potential's correction, from a cell of 224 atoms (16.7 Å), wasn't applied, since its energies shift there against each other by up to 0.39 eV, which is more than strain would explain, so the cell's size may matter more than usual. With the larger cell's energies, the potential's own barrier would go from 0.38 to 0.20 eV. No elastic band was run there, and its forms and saddles were only relaxed again, so one of them may have turned into another. By a sum over point charges, the charge's interaction with its copies makes the barrier too high by about 0.6 eV divided by the static permittivity, which wasn't calculated.", "On the potential's vacancy and saddle, r²SCAN found forces of 0.15 eV/Å (rms). Relaxing them in r²SCAN moved atoms by up to 0.06 Å. That took 1 step for the vacancy and 1 step for the saddle.", "Of 29 candidate hops, the potential has a finished band for 19. The search dropped 2 of the 29 beforehand, for lying over about 8 eV halfway or for sliding to another resting place. With no correction for the cell's size, it has the limiting hop's top at 0.38 eV. The lowest hops that this calculation left to the potential are one from O1 to O2, of 2.98 Å, with its top at 0.62 eV; one from O1 to O1, of 2.73 Å in the ab plane, at 0.74 eV; one from the split form on O1/O1 to O2, in which 2 atoms move, but not in step, by 2.98 and 1.82 Å, at 0.85 eV. Those with no finished band include one from O1 to the split form on O1/O1, in which 2 atoms move, by 4.38 and 1.82 Å, whose roughly relaxed middle lies at 1.99 eV.", "Joining hops into one network in all three directions takes 1.54 eV, by a calculation that rests partly on structures which only the potential relaxed.", "The potential's own barrier has no value, since the vacancy's forms shift against each other by 0.21 eV between supercells of 56 and 224 atoms. Taken as they stand, its energies give 0.38 eV in this supercell.", "The remaining notes are on the crystal's structure and ground state.", "The crystal lies 143 meV per atom above another structure of this formula, one from the Materials Project in space group I4/mmm."]}, "run_times": {"this_property": ["The learned potential PET-MAD, relaxations and nudged elastic bands for a vacancy's hops, then single points of the smaller cell in PET-OMat (55 atoms, at least 19 paths, minima and saddles relaxed again with 223 atoms): 97 min on 16 vCPUs (AMD EPYC).", "The learned potential PET-MAD, finite-difference Hessian to precondition DFT's steps, 4 runs (55 atoms): 61 to 64 s each on 4 vCPUs (AMD EPYC), summing to 4.2 min.", "r²SCAN single point, 9 runs (55 atoms, 1 k-point, charged cell): 15 to 22 s each on 4 vCPUs (AMD EPYC), summing to 2.9 min.", "Together these used 26 vCPU-hours."]}}